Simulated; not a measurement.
{"formula": "Mg3Co2O7", "space_group": "Cmc2_1", "property": "refractive index and optical absorption", "method": {"name": "r²SCAN+U by independent particles, moved to HSE06's gap, without excitons, local fields, phonons or spin–orbit coupling", "program": "dft", "known_error": "We have no test on magnets, and in our tests on 54 other crystals with direct gaps over 1.2 eV, it missed the refractive index measured below the gap by 3% on average."}, "notes": ["The onsets share the error of HSE06's gap. In our tests on 44 magnetic insulators of 3d metals, HSE06 missed the measured gap, mostly an edge of absorption, by 0.7 eV on average, and was usually too wide.", "Coordinates of k are in the reciprocal axes of the conventional cell.", "The remaining notes are on the crystal's structure and ground state.", "In our tests on oxides, the gap in r²SCAN with a U missed measured ones by 0.5 eV on average, and was about as often too wide as too narrow.", "r²SCAN+U can choose the wrong magnetic order, or give one to a crystal that really has none."], "caution": "Some of these results are doubtful; see the notes after them.", "values": {"refractive_index_at_long_wavelengths": 2.77, "electronic_permittivity": 7.68, "refractive_index_at_589_nm": 3.6, "refractive_index_at_589_nm_by_polarisation": {"along a": 3.37, "along b": 3.71, "along c": 3.74}, "birefringence_at_long_wavelengths": 0.064, "birefringence_at_589_nm": 0.367, "abbe_number": null, "onset_of_direct_absorption_at_1_per_μm_eV": 1.8, "onset_above_band_gap_eV": 0.2, "onset_of_direct_absorption_at_10_per_μm_eV": 2.14, "direct_absorption_at_589_nm_per_μm": 8.2, "efficiency_of_an_ideal_solar_cell_0.5_μm_thick_by_direct_absorption_percent": 23.5}, "structure": {"cell": {"a": 17.242, "b": 4.915, "c": 5.189}, "sites": [["Mg", "4a", 0, 0.228, 0], ["Mg", "8b", 0.192, 0.2446, 0.1552], ["Co", "8b", 0.1022, 0.2508, 0.5742], ["O", "4a", 0, 0.3818, 0.6287], ["O", "8b", 0.076, 0.0601, 0.2602], ["O", "8b", 0.1331, 0.4447, 0.8756], ["O", "8b", 0.2031, 0.1366, 0.5321]], "relaxed_in": "r²SCAN+U (U = 2.3 eV on Co)", "starting_structure": "a calculated one from the Materials Project"}, "ground_state": {"method": "r²SCAN+U", "program": "dft", "energy_above_hull_meV_per_atom": 137, "magnetic_order": "ferromagnetic", "kind_of_order_is_decided_in_this_method": false}, "notes_on_the_results": {"notes": ["Every transition is moved up by 0.91 eV, which makes the least direct gap 1.67 eV, as in HSE06. The band gap in HSE06 is 1.60 eV, and without a phonon or the flip of a spin nothing is absorbed between the two.", "The transition across r²SCAN+U's least direct gap, at the zone-boundary point k = (1, 0, 0), is forbidden or nearly so: its Kane energy 2|p|²/m is under 0.01 eV. No transition at that point up to 3.0 eV higher has a mean Kane energy of 1 eV.", "Some polarisation reaches 1 per μm at 1.76 eV, and at 2.01 eV all of them do, a spread of 0.24 eV. By axis, it is first reached at 2.01 eV along a, 1.86 eV along b and 1.76 eV along c.", "Up to 9 eV, the mean ε₂, smoothed, has a peak of 10 at 3.3 eV.", "Light of 589 nm lies above the direct gap, so the index there is the real part of a complex one, which we haven't tested and which can change fast with the wavelength. The mean index rises by 0.1687 from 656 to 486 nm, for an Abbe number of 15.5, which doesn't count, since the crystal absorbs at or near those wavelengths.", "Sunlight (AM1.5G) offers 25.5 mA/cm² above the band gap of 1.60 eV, of which a film 500 nm thick on a mirror, with no reflection at its front, absorbs 19.8. With only the radiative loss of a perfect absorber with that gap, a film's efficiency would be 23.5%. That is as uncertain as the absorption near the edge.", "The shift exceeds the gap that it corrects, so the strength of the absorption near the edge is uncertain. Where that absorption is strong, the index is uncertain too, even at long wavelengths. In a magnet one shift for all transitions is crude, and those within an ion's own shell, which colour many such crystals, are missing.", "The remaining notes are on the crystal's structure and ground state.", "The crystal's relaxation began in space group Cc with 24 atoms in the primitive cell, and ended within 0.03 Å of the higher symmetry of space group Cmc2_1.", "The magnetic order is undecided, since the lowest states are too close to rank with confidence."]}, "run_times": {"this_property": ["HSE06 single point with band energies (24 atoms, 36 k-points, bands at 1 k-point, spin-polarised): 5.9 min on 16 vCPUs (AMD EPYC).", "r²SCAN+U single point with independent-particle optics, 2 runs (24 atoms, 192 k-points, spin-polarised): 1.8 min (1 k-point for the optics, 49 empty bands) and 13 min (76 empty bands) on 16 vCPUs (AMD EPYC).", "Together these used 5.4 vCPU-hours."]}}